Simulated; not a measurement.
{"material": "amorphous SiO₂/largely crystalline HfO₂ with an oxide layer of Gd, at 10.9×10¹⁴ cations/cm²", "family": "thinner and thicker dipole layers between amorphous silica and largely crystalline hafnia", "design": {"dopant": "Gd", "codopant": null, "share": 50, "cations": 12}, "added_cations_1e14_per_cm2": {"Gd": 10.88}, "method": "Learned potentials made this structure. NEP89 quenched the two films, and PET-MAD relaxed them, and then, with every mass set to 25 u, melted the middle of the stack at 5000 K, held it at 3200 K for 4.5 ps, cooled it to 1400 K in 9 ps and then to 100 K, and relaxed it. r²SCAN in VASP at 420 eV (PAW, Γ point, dipole correction) then relaxed it for up to 12 steps, towards 0.12 eV/Å. Atoms tagged 0 stayed where the potentials put them, and those tagged 2 moved as one body. A threshold shift is the vacuum step of a blank, which is the same stack with a layer of HfO₂, less this stack's. The learned potential is poor for open 4f shells, so it melted Y in place of Gd, and only the DFT relaxation tells the two apart. There Gd is trivalent, with its 4f electrons held in the core, so their levels are left out of the gap. Our DFT code has no PAW file of Eu, Gd or Yb with 4f in the core, so VASP calculated these cells. The undoped ones are our DFT code's. The blank's layer has as many cations as this one. What HSE06 adds to the blank is taken from a blank with eight. No cell was tested for whether bonds still join the silica to the hafnia.", "check_against_measurements": "At this dose the method failed its check. With La, Al and Y, mean shifts from the blank were 0.37 V off, where predicting no shift gives 0.29, though the three came out in the measured order. From the stack with no layer, which wasn't the check's zero, they were 0.20 V off. The measured values were interpolated or scaled from other doses, and the other elements and quantities are unchecked at this one. Measured with Gd alone, in other stacks: about −0.35 V from a cap of unknown dose, though +0.11 V without the gate's silicon overlayer (Caraveo-Frescas et al., Applied Physics Letters, 2012).", "limits": "There is no silicon channel, gate metal or fixed charge, and the layer was put at the interface by hand. The potentials have no explicit long-range electrostatics. PET-MAD's energies favour large dipoles more than r²SCAN's do, so it probably exaggerates differences between layers. The slab's free faces can set its gap. The melt's height is fixed by an assumed volume for each oxide, which the added thickness mostly repeats.", "note": "This is one small glass. Its step scatters from glass to glass by 0.6 to 1.2 V, depending on the layer, so only the mean of many is a prediction. A state's shares are of its weight inside VASP's PAW spheres, and another division would give other shares.", "zero_of_the_shifts": "The blank only adds HfO₂ to HfO₂, which should shift nothing, yet its vacuum step lies 0.41 ± 0.05 V from that of the stack with no layer, for an unknown cause. So the zero of these shifts is unsure by about that much, and those from the blank were mostly more negative than the measured ones.", "threshold_shift_of_all_cells_V": {"mean": -0.701, "standard_error": 0.078, "cells": 128, "mean_from_the_stack_with_no_layer": -0.291}, "r2SCAN": {"vacuum_step_hafnia_less_silica_eV": -0.425, "slab_gap_eV": 4.171, "highest_filled_state_shares": {"O": 0.95, "Si": 0.0, "Hf": 0.05, "Gd": 0.0}, "lowest_empty_state_shares": {"O": 0.3, "Si": 0.05, "Hf": 0.07, "Gd": 0.57}, "threshold_shift_V": -1.1, "largest_force_left_eV_per_angstrom": 0.087, "dopants": {"Gd": {"effective_coordination_number": 5.24, "oxygen_bond_angstrom": 2.285, "share_of_its_oxygens_on_Si": 0.37, "share_of_its_oxygens_on_Hf": 0.56}}, "Si_O_Si_bridges": 43, "oxygens_on_one_Si": 11, "O_O_bonds": 0}, "structure_from_the_learned_potentials": {"cell_angstrom": [10.5, 10.5, 31.0], "elements": "O O Si Si O O O O O Si O O O Si Si Si O O Si O Si O O Si O Si O Si O O O O O O O Si Si O Si O Si Si Si O O O Si Si O Si O O O O Si O O Si O O O O O O Si O O O O O Si O Hf O O O O Hf Hf Hf O O O O O Hf O Hf O Hf O O O O Hf Hf O O Hf O O O Hf Hf Hf O O O O Hf O O Hf O O Hf Hf O O O O O O O O Hf O Hf O O O O Hf O O O Hf Hf O Hf O O Hf O Gd O Gd O Gd Gd O O O Gd O O Gd Gd O Gd Gd Gd O O O O O O O O Gd O Gd O", "tags": "010111000101001111101011001110110110000000100001010000011011101101010011221212221111212121112222121211121222112221121122122111121112122122211212111111111111111111111111111111", "positions_angstrom": [[4.548, 9.423, 6.447], [9.868, 3.49, 9.503], [1.286, 8.733, 9.056], [0.415, 2.251, 10.103], [3.517, 1.713, 13.851], [3.854, 1.825, 11.146], [8.358, 1.677, 8.617], [8.595, 7.397, 7.91], [8.01, 4.345, 7.722], [4.116, 5.74, 10.278], [7.079, 8.586, 5.957], [10.164, 0.865, 10.614], [4.397, 6.359, 8.834], [4.321, 5.8, 7.337], [7.105, 0.983, 11.755], [4.448, 2.134, 12.624], [9.303, 8.871, 10.295], [5.509, 4.211, 17.071], [4.921, 5.25, 12.87], [0.946, 1.65, 8.599], [9.34, 7.479, 9.381], [2.76, 8.645, 8.368], [8.073, 2.21, 12.283], [9.474, 2.78, 12.956], [8.089, 6.135, 5.731], [7.242, 4.876, 6.378], [7.795, 10.134, 12.236], [3.381, 2.745, 9.911], [5.719, 1.079, 12.744], [6.336, 0.711, 5.475], [6.538, 1.142, 10.181], [2.737, 6.345, 10.942], [6.229, 2.314, 7.514], [8.042, 7.128, 14.185], [0.834, 6.125, 12.71], [0.662, 1.818, 6.988], [0.393, 9.435, 6.381], [3.767, 2.085, 8.449], [6.037, 2.273, 5.917], [2.039, 2.406, 6.412], [8.977, 3.139, 8.186], [6.831, 1.205, 8.515], [1.234, 9.016, 13.801], [0.237, 0.528, 6.082], [6.647, 10.227, 7.894], [4.456, 2.57, 5.776], [3.451, 2.866, 7.031], [10.38, 9.852, 11.04], [1.895, 8.942, 5.939], [2.344, 6.593, 12.525], [9.952, 2.892, 6.903], [6.951, 3.549, 5.405], [3.434, 4.455, 7.314], [9.718, 8.455, 5.788], [8.378, 7.651, 6.323], [1.846, 3.13, 10.218], [0.098, 2.888, 11.746], [3.227, 8.516, 6.794], [0.12, 9.653, 12.673], [4.998, 3.654, 12.764], [9.25, 4.402, 13.152], [3.613, 6.975, 6.467], [3.4, 5.667, 13.381], [5.212, 5.997, 11.456], [6.135, 9.835, 6.396], [8.817, 6.285, 10.284], [0.512, 7.299, 9.232], [5.863, 5.784, 14.021], [0.296, 9.447, 7.994], [5.799, 5.492, 6.771], [6.504, 7.112, 14.724], [1.375, 9.452, 10.479], [1.382, 0.157, 24.065], [5.216, 8.911, 23.586], [8.7, 5.421, 19.99], [0.013, 0.161, 25.538], [9.099, 0.132, 21.773], [9.218, 1.906, 25.166], [1.381, 7.157, 24.064], [9.218, 8.905, 25.168], [9.097, 7.167, 21.77], [7.837, 3.525, 18.24], [6.289, 0.182, 21.898], [7.915, 0.183, 18.279], [5.262, 7.16, 25.544], [7.655, 7.194, 20.316], [8.073, 0.156, 25.594], [5.022, 5.4, 21.457], [2.493, 1.907, 23.782], [7.623, 3.667, 20.315], [3.874, 3.79, 21.098], [3.786, 0.209, 21.691], [0.014, 7.16, 25.539], [8.073, 3.657, 25.592], [3.966, 8.906, 25.169], [6.63, 7.157, 24.07], [3.88, 6.983, 21.15], [10.466, 5.413, 23.581], [2.313, 0.168, 20.26], [7.741, 1.907, 23.782], [0.837, 1.661, 19.846], [1.144, 0.161, 21.968], [7.179, 5.369, 17.596], [1.381, 3.657, 24.065], [4.849, 8.892, 21.337], [8.073, 7.156, 25.595], [5.262, 0.159, 25.543], [7.742, 5.408, 23.781], [8.335, 9.207, 16.144], [4.872, 1.944, 21.392], [7.744, 8.906, 23.782], [5.262, 3.659, 25.544], [3.965, 5.406, 25.17], [9.073, 3.686, 21.773], [8.733, 1.919, 20.11], [3.966, 1.906, 25.171], [7.628, 0.128, 20.32], [0.573, 3.384, 17.782], [10.467, 8.911, 23.582], [5.215, 5.412, 23.587], [9.055, 5.445, 16.638], [0.013, 3.658, 25.537], [2.821, 3.658, 25.592], [6.254, 8.972, 19.884], [5.17, 0.219, 16.524], [0.436, 5.395, 17.569], [6.318, 7.175, 21.905], [6.631, 0.156, 24.071], [3.502, 9.091, 19.748], [6.313, 3.636, 21.932], [8.83, 8.894, 19.966], [2.821, 0.157, 25.593], [10.221, 5.412, 21.478], [10.466, 1.912, 23.58], [2.495, 8.907, 23.778], [0.665, 7.373, 17.873], [9.218, 5.407, 25.167], [6.63, 3.657, 24.07], [5.215, 1.912, 23.586], [10.23, 1.926, 21.549], [1.114, 7.213, 21.82], [2.82, 7.157, 25.592], [10.249, 8.905, 21.502], [2.493, 5.407, 23.78], [8.62, 9.232, 14.047], [2.716, 5.358, 18.188], [10.245, 5.04, 11.167], [3.562, 1.694, 19.528], [5.028, 2.096, 17.766], [6.597, 9.063, 17.346], [0.259, 0.495, 16.996], [0.81, 5.368, 19.795], [6.224, 6.817, 16.292], [4.444, 10.293, 14.565], [3.159, 2.665, 16.635], [6.222, 5.371, 19.785], [9.487, 1.966, 18.06], [2.1, 3.532, 19.636], [2.089, 10.102, 14.645], [9.947, 5.947, 14.593], [1.404, 1.642, 15.584], [9.882, 9.097, 17.779], [6.18, 1.929, 19.872], [2.421, 8.139, 13.046], [7.639, 7.252, 18.293], [1.259, 5.28, 15.744], [0.886, 9.217, 19.801], [0.15, 8.176, 14.647], [10.095, 2.054, 14.261], [4.145, 4.155, 10.054], [3.489, 4.768, 16.318], [5.874, 8.592, 14.443], [2.134, 7.264, 19.685], [1.102, 3.602, 21.853]]}, "structure_after_r2SCAN": {"cell_angstrom": [10.5, 10.5, 31.0], "elements": "O O Si Si O O O O O Si O O O Si Si Si O O Si O Si O O Si O Si O Si O O O O O O O Si Si O Si O Si Si Si O O O Si Si O Si O O O O Si O O Si O O O O O O Si O O O O O Si O Hf O O O O Hf Hf Hf O O O O O Hf O Hf O Hf O O O O Hf Hf O O Hf O O O Hf Hf Hf O O O O Hf O O Hf O O Hf Hf O O O O O O O O Hf O Hf O O O O Hf O O O Hf Hf O Hf O O Hf O Gd O Gd O Gd Gd O O O Gd O O Gd Gd O Gd Gd Gd O O O O O O O O Gd O Gd O", "tags": "010111000101001111101011001110110110000000100001010000011011101101010011221212221111212121112222121211121222112221121122122111121112122122211212111111111111111111111111111111", "positions_angstrom": [[4.548, 9.423, 6.447], [9.855, 3.486, 9.489], [1.286, 8.733, 9.056], [0.398, 2.259, 10.093], [3.432, 1.745, 13.798], [3.749, 1.832, 11.121], [8.358, 1.677, 8.617], [8.595, 7.397, 7.91], [8.01, 4.345, 7.722], [4.131, 5.753, 10.279], [7.079, 8.586, 5.957], [10.117, 0.871, 10.545], [4.397, 6.359, 8.834], [4.321, 5.8, 7.337], [7.048, 1.06, 11.688], [4.373, 2.156, 12.586], [9.286, 8.852, 10.281], [5.486, 4.252, 16.848], [4.942, 5.271, 12.844], [0.946, 1.65, 8.599], [9.329, 7.46, 9.383], [2.76, 8.645, 8.368], [8.023, 2.291, 12.167], [9.42, 2.848, 12.853], [8.089, 6.135, 5.731], [7.242, 4.876, 6.378], [7.754, 10.2, 12.089], [3.348, 2.779, 9.887], [5.676, 1.146, 12.682], [6.336, 0.711, 5.475], [6.455, 1.207, 10.133], [2.755, 6.379, 10.951], [6.229, 2.314, 7.514], [7.965, 7.182, 14.128], [0.879, 6.199, 12.704], [0.662, 1.818, 6.988], [0.393, 9.435, 6.381], [3.767, 2.085, 8.449], [6.037, 2.273, 5.917], [2.039, 2.406, 6.412], [8.977, 3.139, 8.186], [6.831, 1.205, 8.515], [1.153, 9.084, 13.775], [0.237, 0.528, 6.082], [6.647, 10.227, 7.894], [4.456, 2.57, 5.776], [3.451, 2.866, 7.031], [10.336, 9.875, 11.002], [1.895, 8.942, 5.939], [2.379, 6.688, 12.538], [9.952, 2.892, 6.903], [6.951, 3.549, 5.405], [3.434, 4.455, 7.314], [9.718, 8.455, 5.788], [8.378, 7.651, 6.323], [1.81, 3.227, 10.129], [0.134, 2.854, 11.717], [3.227, 8.516, 6.794], [0.079, 9.715, 12.629], [4.881, 3.684, 12.707], [9.261, 4.48, 12.932], [3.613, 6.975, 6.467], [3.465, 5.808, 13.402], [5.24, 6.017, 11.433], [6.135, 9.835, 6.396], [8.865, 6.229, 10.262], [0.512, 7.299, 9.232], [5.947, 5.683, 13.98], [0.296, 9.447, 7.994], [5.799, 5.492, 6.771], [6.419, 7.115, 14.626], [1.346, 9.465, 10.47], [1.271, 0.169, 23.807], [5.106, 8.923, 23.328], [8.577, 5.429, 19.784], [-0.097, 0.173, 25.28], [9.022, 0.158, 21.537], [9.108, 1.919, 24.908], [1.27, 7.169, 23.806], [9.108, 8.917, 24.91], [9.021, 7.194, 21.511], [7.687, 3.526, 18.052], [6.185, 0.192, 21.668], [7.653, 0.281, 18.095], [5.151, 7.172, 25.286], [7.578, 7.229, 20.097], [7.963, 0.169, 25.336], [4.949, 5.418, 21.225], [2.383, 1.919, 23.524], [7.536, 3.663, 20.12], [3.814, 3.803, 20.868], [3.69, 0.195, 21.48], [-0.096, 7.172, 25.281], [7.963, 3.67, 25.334], [3.855, 8.918, 24.911], [6.52, 7.169, 23.812], [3.811, 6.998, 20.935], [10.356, 5.425, 23.323], [2.241, 0.16, 20.034], [7.631, 1.919, 23.524], [0.787, 1.656, 19.607], [1.055, 0.162, 21.719], [7.093, 5.392, 17.456], [1.271, 3.669, 23.807], [4.754, 8.895, 21.121], [7.962, 7.168, 25.337], [5.151, 0.171, 25.285], [7.632, 5.42, 23.523], [8.152, 9.304, 16.001], [4.767, 1.942, 21.184], [7.634, 8.918, 23.524], [5.152, 3.671, 25.286], [3.855, 5.418, 24.912], [8.997, 3.688, 21.537], [8.671, 1.935, 19.882], [3.856, 1.918, 24.913], [7.531, 0.169, 20.128], [0.496, 3.302, 17.422], [10.356, 8.923, 23.324], [5.105, 5.424, 23.329], [8.975, 5.42, 16.51], [-0.097, 3.67, 25.279], [2.71, 3.67, 25.334], [6.174, 8.972, 19.688], [5.01, 0.207, 16.345], [0.356, 5.343, 17.381], [6.236, 7.174, 21.671], [6.52, 0.168, 23.813], [3.443, 9.104, 19.515], [6.228, 3.681, 21.705], [8.734, 8.949, 19.742], [2.711, 0.169, 25.335], [10.117, 5.414, 21.234], [10.356, 1.924, 23.322], [2.384, 8.919, 23.52], [0.585, 7.318, 17.615], [9.107, 5.419, 24.909], [6.519, 3.67, 23.812], [5.104, 1.924, 23.328], [10.172, 1.94, 21.295], [1.013, 7.205, 21.564], [2.71, 7.169, 25.334], [10.163, 8.929, 21.255], [2.383, 5.419, 23.522], [8.525, 9.291, 13.938], [2.642, 5.384, 18.013], [10.47, 5.083, 11.041], [3.532, 1.661, 19.354], [5.066, 2.122, 17.58], [6.408, 9.09, 17.243], [0.149, 0.454, 16.813], [0.664, 5.308, 19.529], [6.079, 6.864, 16.19], [4.273, 10.222, 14.408], [3.138, 2.764, 16.599], [6.131, 5.402, 19.535], [9.306, 1.949, 17.776], [2.083, 3.511, 19.381], [1.967, 10.177, 14.621], [9.862, 5.97, 14.464], [1.322, 1.806, 15.561], [9.781, 9.03, 17.572], [6.125, 1.966, 19.723], [2.404, 8.242, 13.05], [7.628, 7.288, 18.09], [1.198, 5.246, 15.569], [0.81, 9.214, 19.565], [0.064, 8.22, 14.589], [9.945, 2.161, 14.213], [4.14, 4.169, 10.049], [3.469, 4.851, 16.12], [5.705, 8.51, 14.213], [2.06, 7.249, 19.453], [1.015, 3.613, 21.609]]}, "run_times": ["melt and quench of 2 cells with the learned potential PET-MAD, 64 runs (174 atoms): 2,160 to 6,438 s each on 4 vCPUs (AMD EPYC, Intel Xeon).", "r²SCAN relaxation in VASP, 128 runs (174 atoms): 1,332 to 7,507 s each on 16 vCPUs (AMD EPYC, Intel Xeon).", "HSE06 single point in VASP, 4 runs (174 atoms): 1,498 to 1,744 s each on 16 vCPUs (AMD EPYC)."]}